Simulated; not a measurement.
{"material": "Ni(001) on LaScO₃(100) (orthorhombic perovskite structure)", "family": "metal films on oxides and halides", "design": {"metal": "Ni(001)", "substrate": "LaScO3(100)"}, "interface": "Ni(001) on LaScO₃(100) (orthorhombic perovskite structure)", "metal_structure": "fcc", "model": "A clean film on a clean face, at 0 K. It is strained to a common cell with at least six of its atoms to a layer, and never to a smaller one or a multiple of that, even where the two lattices match, so it usually meets the face at many different sites. The work of adhesion is the work to part them, or twice the metal's surface energy if that is less. The contact angle follows from it by the Young–Dupré equation.", "method": "r²SCAN+rVV10 with PAW at 450 eV, in the DFT code. The learned potential PET-MAD searched for the face's reconstruction and the film's placing, and DFT relaxed the lowest that it found, with the ceramic's lower half held and the film's outer layers rigid. There is no dipole correction. Each material's crystal and surface energy, and an insulator's band edges, were calculated once beforehand, and aren't among this design's timed runs.", "check_against_measurements": {"summary": "The work of adhesion was compared with published wetting, mostly read at second hand (Harding 1970, Ogino 1973, Li 1992, Gladkikh 2015, and others). Nearly all is of liquid drops, whose works were divided by 0.78, the median ratio of the liquids' measured tensions to the calculated surface energies. On 46 pairs, changes were 0.73 J/m² off, against 0.84 for predicting none, but changes of substrate alone were no better than predicting none, and Fe, Co and Ni on silica came out about 1 J/m² too low. So the least change is supported only for a change of metal. A single contact angle, fitted to all pairs, does better, at 0.60. Pairs that reacted in the laboratory were left out, though some are allowed here, such as Ti on MgO. The angle was not scored, and the height and the barrier are unchecked. Three pairs that were found later, on Y₂O₃ and BaTiO₃, were missed by 0.4 to 0.6 J/m², and leave those figures nearly as they are. Only 16 of the listed crystals were compared, so the rest are unchecked, as are films of Sb, Bi and compounds.", "properties": {"work of adhesion": {"bar": "missed, with an error in a change of 0.73 J/m² where at most 0.45 was allowed, and 73% of signs right where 80% were needed", "least_change_taken_as_resolved": "0.8 J/m²"}}, "failed": {"a work of adhesion's change between two substrates": "an error in a change of 0.68 J/m², against a bar of 0.45 and 0.60 for predicting no change"}}, "warnings": ["The pair was screened for reactions by a potential with no spin, which can miss this metal's."], "work_of_adhesion_J_per_m2": 1.78, "work_to_part_J_per_m2": 1.78, "work_to_part_before_sides_relax_J_per_m2": 2.32, "work_to_part_by_PET_MAD_J_per_m2": 1.39, "given_back_as_sides_relax_J_per_m2": {"film": 0.19, "ceramic": 0.35}, "contact_angle_degrees": 113, "metal_surface_energy_J_per_m2": 2.91, "ceramic_surface_energy_mean_of_both_faces_J_per_m2": 1.45, "first_layer_above_highest_ceramic_atom_angstrom": 1.55, "first_layer_to_nearest_ceramic_atom": {"Ni–O": {"least_angstrom": 1.86, "mean_angstrom": 2.42, "film_atoms": 15, "film_atoms_near_the_least": 9, "near_means_within_angstrom": 0.35}, "Ni–La": {"least_angstrom": 2.77, "mean_angstrom": 3.34, "film_atoms": 15, "film_atoms_near_the_least": 5, "near_means_within_angstrom": 0.35}, "Ni–Sc": {"least_angstrom": 2.73, "mean_angstrom": 3.27, "film_atoms": 15, "film_atoms_near_the_least": 8, "near_means_within_angstrom": 0.35}}, "in_the_top_angstrom_of_a_cell_of_the_bare_face": "4 O, 1 La and 2 Sc", "area_angstrom2": 91.4, "film_principal_strains": [0.0335, -0.0182], "angle_as_laid_between_film_shortest_in_plane_bond_and_face_shortest_repeat_degrees": 25.4, "k_mesh": [5, 2, 1], "electron_barrier_with_HSE06_edges_eV": 2.17, "ceramic_HSE06_gap_on_its_mesh_eV": 5.86, "barrier_range_over_the_middle_atoms_eV": 0.24, "barrier_definition": "The bulk's HSE06 conduction edge, lined up on the electrostatic potential at the slab's middle atoms, less the slab's r²SCAN+rVV10 Fermi level. The range is the span of those atoms' line-ups. That span is between single sites of a thin, relaxed slab, and isn't the mean's error. In 173 test designs the innermost atoms alone moved the mean by at most about 0.25 eV.", "bulk_HSE06_and_r2SCAN_edges_seconds_on_16_CPUs": 309, "crystals": ["LaScO₃ is indexed in Pnma, with a = 5.776 Å, b = 8.071 Å, c = 5.665 Å, as DFT relaxed it. It started from the Crystallography Open Database's entry 1532823, which PET-MAD relaxed first."], "structure_relaxed_by_PET_MAD": {"cell_angstrom": [[0.0, 5.665, 0.0], [-16.143, 0.0, 0.0], [0.0, 0.0, 28.301]], "elements": ["O", "O", "O", "O", "La", "La", "O", "O", "Sc", "Sc", "Sc", "Sc", "O", "O", "La", "La", "O", "O", "O", "O", "O", "O", "O", "O", "La", "La", "O", "O", "Sc", "Sc", "Sc", "Sc", "O", "O", "La", "La", "O", "O", "O", "O", "O", "O", "O", "O", "La", "La", "O", "O", "Sc", "Sc", "Sc", "Sc", "O", "O", "La", "La", "O", "O", "O", "O", "O", "O", "O", "O", "La", "La", "O", "O", "Sc", "Sc", "Sc", "Sc", "O", "O", "La", "La", "O", "O", "O", "O", "Ni", "Ni", "Ni", "Ni", "Ni", "Ni", "Ni", "Ni", "Ni", "Ni", "Ni", "Ni", "Ni", "Ni", "Ni", "Ni", "Ni", "Ni", "Ni", "Ni", "Ni", "Ni", "Ni", "Ni", "Ni", "Ni", "Ni", "Ni", "Ni", "Ni", "Ni", "Ni", "Ni", "Ni", "Ni", "Ni", "Ni", "Ni", "Ni", "Ni", "Ni", "Ni", "Ni", "Ni", "Ni", "Ni", "Ni", "Ni", "Ni", "Ni", "Ni", "Ni", "Ni", "Ni", "Ni", "Ni", "Ni", "Ni", "Ni", "Ni"], "positions_angstrom": [[-4.155, 0.891, 5.501], [-12.227, 0.891, 5.501], [-7.952, 0.891, 5.5], [-16.024, 0.891, 5.5], [-2.018, 0.109, 6.211], [-10.09, 0.109, 6.211], [-6.054, 3.338, 6.114], [-14.126, 3.338, 6.114], [-16.042, 2.668, 6.434], [-7.97, 2.668, 6.434], [-4.138, 2.668, 6.433], [-12.209, 2.668, 6.433], [-2.018, 2.457, 6.499], [-10.09, 2.457, 6.499], [-6.055, 5.635, 6.536], [-14.126, 5.635, 6.536], [-3.653, 4.466, 7.526], [-11.725, 4.466, 7.526], [-0.382, 4.466, 7.526], [-8.454, 4.466, 7.526], [-4.447, 1.719, 8.154], [-12.518, 1.719, 8.154], [-7.659, 1.718, 8.153], [-15.73, 1.718, 8.153], [-2.019, 2.933, 8.971], [-10.09, 2.933, 8.971], [-6.054, 5.099, 9.076], [-14.125, 5.099, 9.076], [-16.12, 5.636, 9.234], [-8.049, 5.636, 9.234], [-4.059, 5.636, 9.233], [-12.13, 5.636, 9.233], [-2.018, 0.529, 9.326], [-10.09, 0.529, 9.326], [-6.054, 2.774, 9.602], [-14.125, 2.774, 9.602], [-3.618, 3.99, 10.446], [-11.69, 3.99, 10.446], [-0.418, 3.99, 10.446], [-8.489, 3.99, 10.446], [-4.439, 1.154, 10.964], [-12.507, 1.142, 11.009], [-7.683, 1.146, 10.998], [-15.735, 1.145, 11.002], [-2.012, 5.595, 11.821], [-10.094, 5.599, 11.845], [-6.061, 3.342, 12.043], [-14.128, 3.35, 12.065], [-0.022, 2.817, 12.181], [-8.103, 2.827, 12.169], [-4.009, 2.822, 12.148], [-12.083, 2.819, 12.19], [-2.013, 2.265, 12.294], [-10.098, 2.265, 12.352], [-6.033, 0.059, 12.381], [-14.133, 0.064, 12.441], [-3.599, 4.566, 13.27], [-11.666, 4.527, 13.368], [-0.464, 4.524, 13.381], [-8.528, 4.534, 13.355], [-4.366, 1.655, 13.853], [-12.439, 1.659, 13.948], [-7.794, 1.711, 13.94], [-15.817, 1.643, 13.935], [-2.049, 2.835, 14.749], [-10.022, 2.85, 14.81], [-6.052, 5.258, 14.718], [-14.154, 5.189, 14.797], [-0.069, 5.612, 15.114], [-8.076, 5.651, 15.081], [-4.012, 5.62, 15.031], [-12.074, 5.618, 15.088], [-2.072, 0.571, 15.476], [-10.084, 0.455, 15.412], [-6.028, 2.878, 15.175], [-14.124, 2.853, 15.244], [-3.87, 3.757, 15.826], [-11.872, 3.744, 16.099], [-0.338, 3.752, 16.145], [-8.097, 3.884, 16.115], [-11.289, 8.177, 17.53], [-10.087, 6.086, 17.376], [-9.017, 9.116, 17.665], [-13.331, 6.949, 17.715], [-12.277, 10.419, 17.65], [-16.407, 8.048, 17.541], [-15.378, 5.842, 17.754], [-14.336, 9.21, 17.892], [-18.606, 6.764, 17.392], [-17.46, 10.277, 17.601], [-21.893, 8.001, 17.813], [-20.873, 5.812, 17.731], [-19.777, 9.178, 17.617], [-23.983, 6.933, 17.697], [-23.027, 10.322, 17.632], [-10.596, 9.8, 19.313], [-9.567, 7.529, 19.31], [-8.521, 5.275, 19.31], [-12.715, 8.622, 19.417], [-11.628, 6.382, 19.296], [-16.005, 9.79, 19.408], [-14.932, 7.5, 19.406], [-13.779, 5.264, 19.411], [-18.12, 8.603, 19.287], [-17.083, 6.405, 19.297], [-21.356, 9.759, 19.36], [-20.189, 7.458, 19.324], [-19.152, 5.194, 19.292], [-23.534, 8.65, 19.395], [-22.458, 6.322, 19.397], [-11.135, 8.068, 21.068], [-10.059, 5.802, 21.068], [-8.983, 9.201, 21.068], [-13.288, 6.935, 21.068], [-12.212, 10.334, 21.068], [-16.516, 8.068, 21.068], [-15.44, 5.802, 21.068], [-14.364, 9.201, 21.068], [-18.669, 6.935, 21.068], [-17.592, 10.334, 21.068], [-21.897, 8.068, 21.068], [-20.821, 5.802, 21.068], [-19.745, 9.201, 21.068], [-24.05, 6.935, 21.068], [-22.973, 10.334, 21.068], [-10.597, 9.768, 22.801], [-9.521, 7.502, 22.801], [-8.445, 5.236, 22.801], [-12.75, 8.635, 22.801], [-11.673, 6.369, 22.801], [-15.978, 9.768, 22.801], [-14.902, 7.502, 22.801], [-13.826, 5.236, 22.801], [-18.13, 8.635, 22.801], [-17.054, 6.369, 22.801], [-21.359, 9.768, 22.801], [-20.283, 7.502, 22.801], [-19.207, 5.236, 22.801], [-23.511, 8.635, 22.801], [-22.435, 6.369, 22.801]]}, "structure_relaxed_by_DFT": {"cell_angstrom": [[0.0, 5.665, 0.0], [-16.143, 0.0, 0.0], [0.0, 0.0, 28.301]], "elements": ["O", "O", "O", "O", "La", "La", "O", "O", "Sc", "Sc", "Sc", "Sc", "O", "O", "La", "La", "O", "O", "O", "O", "O", "O", "O", "O", "La", "La", "O", "O", "Sc", "Sc", "Sc", "Sc", "O", "O", "La", "La", "O", "O", "O", "O", "O", "O", "O", "O", "La", "La", "O", "O", "Sc", "Sc", "Sc", "Sc", "O", "O", "La", "La", "O", "O", "O", "O", "O", "O", "O", "O", "La", "La", "O", "O", "Sc", "Sc", "Sc", "Sc", "O", "O", "La", "La", "O", "O", "O", "O", "Ni", "Ni", "Ni", "Ni", "Ni", "Ni", "Ni", "Ni", "Ni", "Ni", "Ni", "Ni", "Ni", "Ni", "Ni", "Ni", "Ni", "Ni", "Ni", "Ni", "Ni", "Ni", "Ni", "Ni", "Ni", "Ni", "Ni", "Ni", "Ni", "Ni", "Ni", "Ni", "Ni", "Ni", "Ni", "Ni", "Ni", "Ni", "Ni", "Ni", "Ni", "Ni", "Ni", "Ni", "Ni", "Ni", "Ni", "Ni", "Ni", "Ni", "Ni", "Ni", "Ni", "Ni", "Ni", "Ni", "Ni", "Ni", "Ni", "Ni"], "positions_angstrom": [[-4.155, 0.891, 5.501], [-12.227, 0.891, 5.501], [-7.952, 0.891, 5.5], [-16.024, 0.891, 5.5], [-2.018, 0.109, 6.211], [-10.09, 0.109, 6.211], [-6.054, 3.338, 6.114], [-14.126, 3.338, 6.114], [-16.042, 2.668, 6.434], [-7.97, 2.668, 6.434], [-4.138, 2.668, 6.433], [-12.209, 2.668, 6.433], [-2.018, 2.457, 6.499], [-10.09, 2.457, 6.499], [-6.055, 5.635, 6.536], [-14.126, 5.635, 6.536], [-3.653, 4.466, 7.526], [-11.725, 4.466, 7.526], [-0.382, 4.466, 7.526], [-8.454, 4.466, 7.526], [-4.447, 1.719, 8.154], [-12.518, 1.719, 8.154], [-7.659, 1.718, 8.153], [-15.73, 1.718, 8.153], [-2.019, 2.933, 8.971], [-10.09, 2.933, 8.971], [-6.054, 5.099, 9.076], [-14.125, 5.099, 9.076], [-16.12, 5.636, 9.234], [-8.049, 5.636, 9.234], [-4.059, 5.636, 9.233], [-12.13, 5.636, 9.233], [-2.018, 0.529, 9.326], [-10.09, 0.529, 9.326], [-6.054, 2.774, 9.602], [-14.125, 2.774, 9.602], [-3.618, 3.99, 10.446], [-11.69, 3.99, 10.446], [-0.418, 3.99, 10.446], [-8.489, 3.99, 10.446], [-4.434, 1.156, 10.96], [-12.502, 1.141, 11.0], [-7.684, 1.147, 10.99], [-15.739, 1.145, 10.991], [-2.014, 5.599, 11.821], [-10.093, 5.6, 11.845], [-6.056, 3.334, 12.055], [-14.126, 3.338, 12.07], [-0.021, 2.813, 12.176], [-8.098, 2.824, 12.165], [-4.006, 2.821, 12.15], [-12.08, 2.813, 12.183], [-2.009, 2.271, 12.276], [-10.092, 2.27, 12.33], [-6.031, 0.057, 12.378], [-14.133, 0.057, 12.427], [-3.6, 4.561, 13.26], [-11.668, 4.512, 13.347], [-0.454, 4.514, 13.363], [-8.515, 4.532, 13.338], [-4.352, 1.654, 13.852], [-12.438, 1.65, 13.931], [-7.783, 1.712, 13.928], [-15.815, 1.635, 13.924], [-2.038, 2.83, 14.74], [-10.023, 2.861, 14.801], [-6.046, 5.257, 14.71], [-14.145, 5.176, 14.771], [-0.062, 5.595, 15.095], [-8.08, 5.646, 15.051], [-4.001, 5.612, 15.023], [-12.072, 5.594, 15.064], [-2.053, 0.55, 15.446], [-10.087, 0.435, 15.345], [-6.023, 2.887, 15.161], [-14.112, 2.856, 15.209], [-3.86, 3.758, 15.806], [-11.871, 3.739, 16.068], [-0.329, 3.748, 16.116], [-8.097, 3.897, 16.086], [-11.278, 8.177, 17.588], [-10.096, 6.108, 17.366], [-9.028, 9.102, 17.682], [-13.334, 6.959, 17.767], [-12.288, 10.442, 17.664], [-16.425, 8.009, 17.553], [-15.389, 5.827, 17.79], [-14.35, 9.214, 17.912], [-18.661, 6.793, 17.441], [-17.489, 10.283, 17.622], [-21.901, 8.0, 17.864], [-20.873, 5.807, 17.765], [-19.783, 9.164, 17.636], [-24.012, 6.937, 17.763], [-23.022, 10.325, 17.635], [-10.61, 9.803, 19.349], [-9.569, 7.521, 19.355], [-8.523, 5.26, 19.336], [-12.738, 8.633, 19.434], [-11.646, 6.384, 19.338], [-16.016, 9.786, 19.418], [-14.936, 7.506, 19.431], [-13.796, 5.256, 19.444], [-18.128, 8.595, 19.322], [-17.084, 6.389, 19.33], [-21.371, 9.754, 19.39], [-20.206, 7.454, 19.365], [-19.171, 5.192, 19.325], [-23.539, 8.646, 19.412], [-22.467, 6.308, 19.418], [-11.145, 8.066, 21.122], [-10.069, 5.8, 21.122], [-8.993, 9.199, 21.122], [-13.298, 6.933, 21.122], [-12.221, 10.332, 21.122], [-16.526, 8.066, 21.122], [-15.45, 5.8, 21.122], [-14.374, 9.199, 21.122], [-18.678, 6.933, 21.122], [-17.602, 10.332, 21.122], [-21.907, 8.066, 21.122], [-20.831, 5.8, 21.122], [-19.755, 9.199, 21.122], [-24.059, 6.933, 21.122], [-22.983, 10.332, 21.122], [-10.607, 9.766, 22.856], [-9.531, 7.5, 22.856], [-8.455, 5.234, 22.856], [-12.759, 8.633, 22.856], [-11.683, 6.367, 22.856], [-15.988, 9.766, 22.856], [-14.912, 7.5, 22.856], [-13.836, 5.234, 22.856], [-18.14, 8.633, 22.856], [-17.064, 6.367, 22.856], [-21.369, 9.766, 22.856], [-20.293, 7.5, 22.856], [-19.216, 5.234, 22.856], [-23.521, 8.633, 22.856], [-22.445, 6.367, 22.856]]}, "run_times": ["search of a film's placings with PET-MAD (140 atoms): 160 s on 16 vCPUs (AMD EPYC).", "r²SCAN+rVV10 relaxation of a slab (140 atoms): 566 s on 60 vCPUs (AMD EPYC).", "r²SCAN+rVV10 relaxation of a slab, 4 runs (60 to 80 atoms): 68 to 3,260 s each on 16 vCPUs (AMD EPYC, Intel Xeon).", "r²SCAN+rVV10 levels of a slab (140 atoms): 224 s on 60 vCPUs (Intel Xeon)."]}